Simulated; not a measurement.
{"formula": "ZnAlAsS", "space_group": "R3m", "property": "point defect", "of": {"defect": "Si on Al's site"}, "method": {"name": "DD-RSH-CAM supercell at one k-point, with the atoms held where r²SCAN left them after a search in PBEsol, and corrected for its size", "program": "VASP 6.6.1, with our DFT code for the band gap and the permittivities, and pydefect 0.10.1 for the correction", "known_error": "Seventeen donors' levels were 0.19 eV from measured ones on average, but the six deeper than 0.1 eV were 0.4 off and the worst 1.7."}, "notes": ["Charges from +1 to −1 were calculated, in a supercell of 48 atoms whose images lie 10.4 Å apart. There, at one mean-value k-point, away from Γ, VASP relaxed twelve defect structures with PBEsol, and then, with r²SCAN, the best at each charge that the defect held. A relaxation stops, often at its first step in the second functional, once it is predicted to gain under 4 meV more in the first or 8 meV in the second, and that gain is counted. One that runs out of steps may have up to 50 meV left. The size correction (after Kumagai and Oba) uses a static permittivity of 9.5 to 9.9 by axis.", "VASP then ran DD-RSH-CAM on four of the defect's structures and on the perfect cell, with the atoms held. Those are the states that were stable in r²SCAN or might become so, and the hybrid hasn't tested any other charge. The valence-band top is the perfect cell's highest level, moved by r²SCAN's step from its k-point to the true top, and the gap of 2.6 eV is DD-RSH-CAM's by our DFT code. DD-RSH-CAM's share of exact exchange falls from 100% at short range to 15% at long range, which is the inverse of the crystal's electronic permittivity, and is half way between at 0.4 Å.", "Only the nearest neighbours are listed, so longer bonds may be left out.", "A shallow level's depth isn't the hybrid's own, since the model takes its mass and permittivity from the study in r²SCAN.", "The remaining notes are on the crystal's structure and ground state.", "The gap in r²SCAN is typically 20 to 30% too narrow, by our tests."], "values": {"host_band_gap_eV": 2.64, "stable_charges": [1, 0], "transition_levels": [{"charges": "+1/0", "above_valence_band_eV": 2.61, "below_conduction_band_eV": 0.03, "kind": "shallow donor"}]}, "structure": {"cell": {"a": 3.932, "c": 19.068}, "sites": [["Zn", "3a", 0, 0, 0], ["Al", "3a", 0, 0, 0.4972], ["As", "3a", 0, 0, 0.8733], ["S", "3a", 0, 0, 0.3762]], "relaxed_in": "r²SCAN", "starting_structure": "a calculated one from the Alexandria database"}, "ground_state": {"method": "r²SCAN", "program": "our DFT code", "energy_above_hull_meV_per_atom": 3, "magnetic_order": "none"}, "notes_on_the_results": {"notes": ["As the Fermi level rises through the gap, the defect's charge goes from +1 to 0. (+1/0) is shallow: no deeper state of its electron was found, and a hydrogen-like model with a calculated band mass of 0.21 free-electron masses binds it by roughly 0.03 eV. No negative state was found to be stable in the gap (though the crossing (+1/−1) lies only 0.01 eV inside the conduction band).", "Counting from the valence-band top, the study from r²SCAN's energies, in HSE06's gap of 2.3 eV, has (+1/0) shallow, about 0.03 eV from the conduction-band bottom by a hydrogen-like model.", "At a charge of +1, it has 1 S at 2.22 Å and 3 As at 2.35 Å, where Al had 1 S at 2.31 Å and 3 As at 2.41 Å."]}, "run_times": {"this_property": ["Our DFT code, r²SCAN DFPT permittivity and Born charges with their ground state (4 atoms, 196 k-points, further k-points of its own for the field's response): 17 s on 4 vCPUs (AMD EPYC).", "Our DFT code, RPA@r²SCAN dielectric matrix at one q-point with its ground state (4 atoms, 4 k-points, 764 empty bands, 150 eV screening cutoff): 8 s on 4 vCPUs (Intel Xeon).", "Our DFT code, DD-RSH-CAM single point (4 atoms, 108 k-points): 12 s on 16 vCPUs (Intel Xeon).", "Our DFT code, r²SCAN single point (4 atoms, 108 k-points): 5 s on 4 vCPUs (AMD EPYC).", "Our DFT code, HSE06 single point (4 atoms, 108 k-points): 8 s on 16 vCPUs (AMD EPYC).", "Our DFT code, r²SCAN single point with band energies (4 atoms, 256 k-points, bands at 4 k-points): 6 s on 4 vCPUs (AMD EPYC).", "Our DFT code, r²SCAN DFPT Γ-point phonons, permittivity and Born charges with their ground state (4 atoms, 196 k-points, further k-points of its own for the field's response): 27 s on 4 vCPUs (AMD EPYC).", "pydefect, finite-size charge corrections, 16 runs: 2 to 4 s each on 4 vCPUs, summing to 35 s.", "Its runs, timed or not, include those on the perfect crystal, and the semilocal search for the defect's structures."]}}